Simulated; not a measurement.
{"formula": "SrSc4O6", "space_group": "Cmcm", "property": "surface energy and work function", "of": {"face": "(1 0 0)", "termination": "SrSc4O6, with SrSc4O6 at 1.58 Å beneath it as cut"}, "method": {"name": "r²SCAN on a slab", "program": "dft", "known_error": "In our r²SCAN tests, work functions were 0.2 eV too low on average and up to 0.7 (37 faces of 16 crystals), and five elements' mean surface energies within 21% of measurement; compounds' are untested."}, "notes": ["The surface stress is rough: in our test on one face of a metal, it went from 0.8 to 1.9 N/m with the mesh and the thickness.", "The cut breaks 19.1 Sc–O (2.13 to 2.24 Å) and 7.2 Sr–O (2.44 to 2.55 Å) bonds per nm², for the two new faces together.", "The slab is bare and stoichiometric. A learned potential (PET-OMat) chose its cut and starting positions, from which r²SCAN relaxed it, with its middle held. A reconstruction may have been missed, and no other thickness was tried."], "caution": "Some of these results are doubtful; see the notes after them.", "values": {"surface_energy_J_per_m2": 1.25, "work_function_eV": 2.61, "tensile_surface_stress_averaged_over_directions_N_per_m": 0.6, "outer_atoms_move_out_from_slab_middle_A": {"O": {"least": -0.31, "greatest": 0.16}, "Sc": {"least": -0.08, "greatest": 0.14}, "Sr": 1.07}}, "structure": {"cell": {"a": 3.161, "b": 10.436, "c": 16.064}, "sites": [["Sr", "4c", 0, 0.1549, 0.25], ["Sc", "8f", 0, 0.0986, 0.6319], ["Sc", "8f", 0, 0.363, 0.5421], ["O", "4a", 0, 0, 0], ["O", "4c", 0, 0.8331, 0.25], ["O", "8f", 0, 0.2722, 0.0853], ["O", "8f", 0, 0.4655, 0.6531]], "relaxed_in": "r²SCAN", "starting_structure": "a calculated one from the Alexandria database", "slab": {"atoms": 154, "thickness_A": 11.1, "surface_cell": {"a": 10.44, "b": 16.06, "gamma": 90.0}}}, "ground_state": {"method": "r²SCAN", "program": "dft", "energy_above_hull_meV_per_atom": 78, "magnetic_order": "none"}, "notes_on_the_results": {"notes": ["Those differ slightly, which adds to the error of any difference between the runs, and can by itself fail a check.", "Relaxing moves Sr atoms by up to 2.9 Å, so the values are of a face that has rearranged, and may no longer end as it was cut."]}, "run_times": {"this_property": ["The learned potential PET-OMat, first guess at the structure, which DFT may not use (22 atoms): 11 s on 4 vCPUs (AMD EPYC).", "The learned potential PET-OMat, screening and relaxations of candidate slabs, 5 runs: from 11 s (at most 112 atoms) to 6.2 min (at most 112 atoms, 14 faces) on 16 vCPUs (AMD EPYC), summing to 14 min.", "r²SCAN relaxation in a fixed cell, 2 runs (cell with vacuum): 2.5 min (110 atoms, 18 k-points, 9 steps) and 4.3 min (154 atoms, 12 k-points, 6 steps) on 16 vCPUs.", "r²SCAN relaxation in a fixed cell (44 atoms, 48 k-points, cell with vacuum, 9 steps): 7 s on one H100 GPU.", "r²SCAN single point, 3 runs: from 58 s (44 atoms, 540 k-points) to 3.1 min (22 atoms, 984 k-points) on 16 vCPUs, summing to 7.0 min.", "r²SCAN single point, 2 runs: 2.0 min (22 atoms, 896 k-points) and 4.2 min (44 atoms, 108 k-points, cell with vacuum) on 4 vCPUs.", "r²SCAN single point (22 atoms, 900 k-points): 4 s on one H100 GPU.", "r²SCAN single point (154 atoms, 24 k-points, cell with vacuum): 8.8 min on 32 vCPUs (Intel Xeon).", "r²SCAN single point (22 atoms, 180 k-points, cell with vacuum): 75 s on 16 vCPUs (Intel Xeon).", "r²SCAN relaxation in a fixed cell (22 atoms, 84 k-points, cell with vacuum, 6 steps): 6.2 min on 16 vCPUs (Intel Xeon).", "Together these used 15 vCPU-hours and 10 s of an H100.", "These runs were for 4 cuts of its faces together."]}}